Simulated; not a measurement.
{"formula": "Pd5BiSe2", "space_group": "I4/mmm", "property": "relaxed structure and formation energy", "method": {"name": "r²SCAN+rVV10", "program": "dft", "known_error": "On layered crystals in our tests, it missed measured formation enthalpies by 0.08 eV per atom and volumes by 1.9% on average. Its competing phases and elements may have used any of our builds. Put on one zero, their energies agreed within 0.13 meV per atom in nine of ten, but about one magnetic run in fifty ended in another state."}, "notes": ["A learned potential took the relaxation's first steps, and DFT finished it. No distortion of lower symmetry was looked for, except any that an order of spins or orbitals brings, so the crystal may be unstable against one.", "The values with spin–orbit coupling rest on a further run, with no atom moved. All the others leave it out. In our tests on four compounds of Pb, formation energies lay 0.12 eV per atom below measured enthalpies on average without the coupling, and 0.03 below with it.", "The hull is built from a list of measured and predicted phases of these elements, in the same method. Most of those were relaxed by a learned potential and then loosely by DFT, which in a few left the potential's cell as it was.", "In our tests the cohesive energies of 22 transition metals missed by 0.4 eV per atom on average, and a compound carries its elements' errors in proportion.", "Without spin–orbit coupling, which lowers free atoms of Tl, Pb, Bi and Po, the cohesive energy is too high.", "The states at the Fermi level are averaged over about 0.1 eV.", "A label such as Pd1 counts that element's sites, in the structure's order.", "The formation energy is relative to fcc Pd (ferromagnetic in r²SCAN+rVV10, unlike the real metal; the moments lower that metal by about 10 meV per Pd atom), rhombohedral Bi and trigonal Se.", "Our list of phases has no other structure of this formula, so none was compared."], "structure": {"cell": {"a": 4.156, "c": 17.488}, "sites": [["Pd", "2a", 0, 0, 0], ["Pd", "8g", 0, 0.5, 0.1131], ["Bi", "2b", 0, 0, 0.5], ["Se", "4e", 0, 0, 0.1898]], "relaxed_in": "r²SCAN+rVV10", "before_relaxation": {"source": "a calculated one from the Alexandria database", "space_group": "I4/mmm", "cell": {"a": 4.231, "c": 18.31}, "sites": [["Pd", "2a", 0, 0, 0], ["Pd", "8g", 0, 0.5, 0.1098], ["Bi", "2b", 0, 0, 0.5], ["Se", "4e", 0, 0, 0.1813]]}}, "values": {"formation_energy_eV_per_atom": -0.272, "energy_above_hull_meV_per_atom": 49, "cohesive_energy_eV_per_atom": 4.04, "band_gap_eV": 0.0, "states_at_fermi_level_per_eV_per_atom": 0.48, "unenhanced_sommerfeld_coefficient_mJ_per_K2_per_mol_of_atoms": 1.12, "density_g_per_cm3": 9.88, "volume_Å3_per_atom": 18.88, "magnetic_order": "none", "formation_energy_with_spin_orbit_eV_per_atom": -0.24, "band_gap_with_spin_orbit_eV": 0.0, "states_at_fermi_level_with_spin_orbit_per_eV_per_atom": 0.49, "dimensions_of_bonding": 2, "is_polar": false, "nearest_neighbours_Å": {"Pd–Se": 2.47, "Pd–Bi": 2.87, "Pd–Pd": 2.87}, "neighbours": {"Pd1": "8 Pd at 2.87 Å and 4 Bi at 2.94 Å", "Pd2": "2 Se at 2.47 Å (114° apart), 6 Pd (2 at 2.87 and 4 at 2.94 Å) and 2 Bi at 2.87 Å", "Bi": "12 Pd (8 at 2.87 and 4 at 2.94 Å) [cuboctahedron]", "Se": "4 Pd at 2.47 Å"}, "lowest_mixture_of_other_formulas": [{"formula": "Pd17Se15", "space_group": "Pm-3m", "share_of_atoms": 0.533, "formation_energy_eV_per_atom": -0.371, "structure_is_from": "the Materials Project"}, {"formula": "Pd3Bi", "space_group": "Pmma", "share_of_atoms": 0.233, "formation_energy_eV_per_atom": -0.257, "structure_is_from": "the Materials Project"}, {"formula": "Pd5Bi2", "space_group": "C2/m", "share_of_atoms": 0.233, "formation_energy_eV_per_atom": -0.272, "structure_is_from": "the Materials Project"}], "energy_above_that_mixture_meV_per_atom": 49}, "notes_on_the_results": {"notes": ["The strongest bonds, judged by their lengths, form layers, and the shortest contact between those is Se–Se at 3.62 Å.", "No lower state came from starting with parallel spins."]}, "run_times": {"relaxation_and_ground_state": ["The learned potential PET-MAD, first guess at the structure, which DFT may not use (8 atoms): 16 s on 4 vCPUs (AMD EPYC).", "r²SCAN+rVV10 single point, 4 runs (8 atoms): from 8 s (243 k-points, light settings) to 14 s (243 k-points, spin-polarised, light settings) on 4 vCPUs (AMD EPYC), summing to 44 s.", "r²SCAN+rVV10 relaxation, 3 runs (8 atoms): from 7 s (243 k-points, 2 steps) to 18 s (576 k-points, 7 steps) on 16 vCPUs (AMD EPYC), summing to 36 s.", "r²SCAN+rVV10 single point with band energies (8 atoms, 400 k-points, bands at 157 k-points): 12 s on 16 vCPUs (AMD EPYC).", "r²SCAN+rVV10 single point with density of states (8 atoms, 147 k-points, 1,176-point k-mesh for the density of states): 15 s on 4 vCPUs (AMD EPYC).", "r²SCAN+rVV10+SOC single point with density of states (8 atoms, 147 k-points, 1,176-point k-mesh for the density of states): 20 s on 16 vCPUs (AMD EPYC).", "Together these used 23 vCPU-minutes."]}}